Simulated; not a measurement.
{"formula": "Ti8AlC4", "space_group": "I4/m", "property": "dilute substitutional solute", "of": {"solute": "Co"}, "method": {"name": "r²SCAN supercell, relaxed in a fixed cell and corrected for its strain", "program": "dft", "known_error": "In pure non-magnetic metals, plain r²SCAN missed 22 measured heats of solution by 0.13 eV on average and up to 0.5, 32 changes of volume by 0.6 Å³ and up to 3.8, with transition metals' the worst, and 18 bindings with a vacancy by 0.07 eV and up to 0.2, and all three heats at saturation were 0.3 to 0.7 eV too high; no compound was checked."}, "notes": ["One atom of Co took the place of one of Al or C or Ti in a supercell of 65 atoms that repeats every 10.6 Å, and the atoms were relaxed in the fixed cell. Each of four unlike sites was calculated.", "An element's sites are numbered in the order in which the structure lists them."], "values": {"replaces": "Al", "heat_of_solution_from_its_element_eV": 0.44, "chemical_potential_of_the_replaced_atom_for_that_heat_from_its_element_eV": -0.95, "heat_of_solution_at_saturation_eV": 1.18, "change_of_volume_Å3_per_solute_atom": -4.0, "solute_moment_μB": 1.9}, "structure": {"cell": {"a": 10.59, "c": 3.114}, "sites": [["Ti", "8h", 0.0417, 0.3416, 0], ["Ti", "8h", 0.3113, 0.3517, 0], ["Al", "2a", 0, 0, 0], ["C", "8h", 0.1548, 0.6764, 0]], "relaxed_in": "r²SCAN", "starting_structure": "a calculated one from the Alexandria database"}, "ground_state": {"method": "r²SCAN", "program": "dft", "energy_above_hull_meV_per_atom": 34, "magnetic_order": "none"}, "notes_on_the_results": {"notes": ["Its heat of solution on Al is 0.44 eV, counted from ferromagnetic fcc Co (space group Fm-3m, lower in r²SCAN than its usual form). By these energies the host lies above a mixture of other phases, and so can't grow in equilibrium. The conditions that those would set stand in for its growth, with a chemical potential, counted from the element at 0 K, of −0.95 eV for Al. The heat would be 1.39 eV on C, 1.42 eV on Ti1 and 2.26 eV on Ti2. At saturation the heat on Al is 1.18 eV, with chemical potentials, counted from the elements at 0 K, of −0.74 eV for Co and −0.95 eV for Al, in equilibrium with solid Ti₃Al from the Materials Project, solid Ti₃C₂ from Alexandria, solid Ti₃AlC from the Materials Project and solid TiCo from the Materials Project. That heat depends on how stable solid Ti₃C₂ really is, for which only a predicted structure was used. The higher the heat at saturation, the less dissolves. The host lies 34 meV per atom above its competing phases of other formulas, and is taken as level with them for the chemical potentials, which is a convention: setting them by the host and some of those phases could move a heat by many times that much. r²SCAN puts the magnetic metal Co too low in energy beside many of its compounds, so a heat that is counted from it may be some tenths of an eV too high, above all where the solute loses its moment.", "With the Co on Al, relaxing moves the nearest atoms: 8 Ti by 0.04 Å inwards; 2 Al by 0.04 Å inwards. The Co stays on the site, and as nearest neighbours has 8 Ti at 2.94 Å and 2 Al at 3.07 Å. By the cell's stress and the host's bulk modulus, each atom of Co would shrink the crystal by 4.0 Å³, or 30% of a mean atom's volume. The Co has a moment of 1.94 μB. A real solute's may fluctuate or be screened, which this calculation can't show, and its size and heat depend on it. The cell has a net moment of 1.68 μB, along the solute's.", "On C the Co would change the volume by +2.5 Å³, ends 0.82 Å off the site, has next to no moment, and has 5 Ti at 2.12 to 2.55 Å and 2 C at 2.20 Å. On Ti1 it would change the volume by −6.5 Å³, has a moment of 1.25 μB, and has 3 C at 1.99 to 2.04 Å. On Ti2 it would change the volume by −4.0 Å³, has a moment of 1.18 μB, and has 3 C at 1.95 to 2.00 Å.", "No site between the atoms was calculated. Each cell was relaxed again after the Co had been pushed 0.3 Å off its place, so that no symmetry could hold it. That gained no more than 0.02 eV. A lower form may still have been missed. Zero-point motion and the entropy of vibrations are left out."]}, "run_times": {"this_property": ["Choice of a supercell: 2 s on 16 vCPUs (AMD EPYC).", "r²SCAN single point, 11 runs: from 23 s (65 atoms, 16 k-points, spin-polarised) to 17 min (65 atoms, 200 k-points, spin-polarised) on 16 vCPUs, summing to 37 min.", "r²SCAN relaxation in a fixed cell, 17 runs (65 atoms, 16 k-points): from 25 s (4 steps) to 8.0 min (spin-polarised, 15 steps) on 16 vCPUs, summing to 36 min.", "Together these used 20 vCPU-hours.", "Its runs, timed or not, include those on the perfect crystal, but not any shared ones behind its elements' energies and its competing phases."]}}